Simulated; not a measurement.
{"formula": "RhInGa3", "space_group": "P1", "property": "relaxed structure and formation energy", "method": {"name": "r²SCAN", "program": "dft", "known_error": "On alloys and other crystals with few anions or none in our tests, it missed measured formation enthalpies by 0.05 eV per atom and volumes by 1.5% on average. Its competing phases and elements may have used any of our builds. Put on one zero, their energies agreed within 0.13 meV per atom in nine of ten, but about one magnetic run in fifty ended in another state."}, "notes": ["A learned potential took the relaxation's first steps, and DFT finished it. No distortion of lower symmetry was looked for, except any that an order of spins or orbitals brings, so the crystal may be unstable against one.", "The hull is built from a list of measured and predicted phases of these elements, in the same method. Most of those were relaxed by a learned potential and then loosely by DFT, which in a few left the potential's cell as it was.", "In our tests the cohesive energies of 22 transition metals missed by 0.4 eV per atom on average, and a compound carries its elements' errors in proportion.", "The states at the Fermi level are averaged over about 0.1 eV.", "A label such as Rh1 counts that element's sites, in the structure's order.", "The formation energy is relative to fcc Rh, tetragonal In and α-Ga.", "Our list of phases has no other structure of this formula, so none was compared."], "structure": {"cell": {"a": 5.785, "b": 6.38, "c": 6.683, "alpha": 116.09, "beta": 90.83, "gamma": 115.36}, "sites": [["Rh", "1a", 0, 0, 0], ["Rh", "1a", 0.1441, 0.2821, 0.5037], ["In", "1a", 0.3588, 0.118, 0.738], ["In", "1a", 0.5042, 0.4248, 0.2612], ["Ga", "1a", 0.0495, 0.6182, 0.7666], ["Ga", "1a", 0.2005, 0.8709, 0.2434], ["Ga", "1a", 0.5643, 0.6539, 0.7641], ["Ga", "1a", 0.681, 0.9233, 0.2533], ["Ga", "1a", 0.8402, 0.1203, 0.7352], ["Ga", "1a", 0.9866, 0.4313, 0.2542]], "relaxed_in": "r²SCAN", "before_relaxation": {"source": "a calculated one from the Alexandria database", "space_group": "P1", "cell": {"a": 5.839, "b": 6.466, "c": 6.757, "alpha": 116.08, "beta": 90.64, "gamma": 115.64}, "sites": [["Rh", "1a", 0, 0, 0], ["Rh", "1a", 0.1418, 0.2794, 0.5022], ["In", "1a", 0.3618, 0.1169, 0.7371], ["In", "1a", 0.5095, 0.4255, 0.2631], ["Ga", "1a", 0.0396, 0.6138, 0.7581], ["Ga", "1a", 0.1975, 0.8712, 0.2411], ["Ga", "1a", 0.558, 0.6535, 0.7701], ["Ga", "1a", 0.6763, 0.9237, 0.2545], ["Ga", "1a", 0.8418, 0.1181, 0.7354], ["Ga", "1a", 0.9923, 0.4326, 0.2524]]}}, "values": {"formation_energy_eV_per_atom": -0.299, "energy_above_hull_meV_per_atom": 60, "cohesive_energy_eV_per_atom": 3.57, "band_gap_eV": 0.0, "states_at_fermi_level_per_eV_per_atom": 0.3, "unenhanced_sommerfeld_coefficient_mJ_per_K2_per_mol_of_atoms": 0.71, "density_g_per_cm3": 7.31, "volume_Å3_per_atom": 19.38, "magnetic_order": "none", "dimensions_of_bonding": 3, "is_polar": true, "nearest_neighbours_Å": {"Rh–Ga": 2.39, "Ga–Ga": 2.57, "Rh–In": 2.75}, "neighbours": {"Rh1 and Rh2": "6 Ga at 2.39 to 2.60 Å, 2 In at 2.75 to 2.80 Å and 1 Rh at 2.93 Å", "In1": "2 Rh at 2.75 and 2.80 Å, 5 Ga at 2.78 to 3.02 Å and 1 In at 3.04 Å", "In2": "2 Rh at 2.75 and 2.80 Å, 5 Ga at 2.77 to 3.15 Å and 1 In at 3.04 Å", "Ga1": "2 Rh at 2.39 Å (170° apart), 5 Ga at 2.78 to 3.05 Å and 1 In at 3.01 Å", "Ga2": "4 Ga (3 at 2.57 to 2.78 and 1 at 3.16 Å), 2 Rh at 2.57 and 2.60 Å and 2 In at 2.89 and 3.15 Å", "Ga3": "2 Rh at 2.40 and 2.42 Å (175° apart), 4 Ga at 2.81 to 2.91 Å and 2 In at 2.96 and 3.02 Å", "Ga4": "2 Rh at 2.54 and 2.56 Å, 5 Ga at 2.65 to 3.16 Å and 1 In at 2.92 Å", "Ga5": "2 Rh at 2.52 and 2.55 Å, 4 Ga at 2.78 to 3.02 Å and 2 In at 2.78 and 3.01 Å", "Ga6": "2 Rh at 2.56 and 2.57 Å, 4 Ga (1 at 2.57 and 3 at 2.95 to 3.05 Å) and 2 In at 2.77 and 3.01 Å"}, "lowest_mixture_of_other_formulas": [{"formula": "RhGa3", "space_group": "Cmcm", "share_of_atoms": 0.8, "formation_energy_eV_per_atom": -0.449}, {"formula": "In", "share_of_atoms": 0.2}], "energy_above_that_mixture_meV_per_atom": 60}, "notes_on_the_results": {"notes": ["No lower state came from starting with parallel or opposed spins.", "Its electrons could fill whole bands, but these overlap the next by at least 1.63 eV."]}, "run_times": {"relaxation_and_ground_state": ["The learned potential PET-MAD, first guess at the structure, which DFT may not use (10 atoms): 19 s on 4 vCPUs (AMD EPYC).", "r²SCAN single point (10 atoms, 48 k-points, spin-polarised): 31 s on 4 vCPUs (Intel Xeon).", "r²SCAN single point, 10 runs: from 7 s (10 atoms, 180 k-points, light settings) to 44 s (10 atoms, 180 k-points, spin-polarised, light settings) on 16 vCPUs, summing to 4.4 min.", "r²SCAN relaxation (10 atoms, 240 k-points, 7 steps): 57 s on 16 vCPUs (Intel Xeon).", "r²SCAN single point with band energies (10 atoms, 252 k-points, bands at 604 k-points): 30 s on 16 vCPUs (AMD EPYC).", "Together these used 97 vCPU-minutes."]}}